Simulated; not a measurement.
{"formula": "C10H21ClN2O", "space_group": "P2_1", "property": "relaxed structure and formation energy", "method": {"name": "r²SCAN+rVV10", "program": "dft", "known_error": "On molecular and organic crystals with hydrogen in our tests, none with a Hubbard U, it put 14 formation energies 0.1 eV per atom below their measured enthalpies, and made volumes 5% too small, on average. Its competing phases and elements may have used any of our builds. Put on one zero, their energies agreed within 0.13 meV per atom in nine of ten, but about one magnetic run in fifty ended in another state."}, "notes": ["The hull is built from a list of measured and predicted phases of these elements, in the same method. Most of those were relaxed by a learned potential and then loosely by DFT, which in a few left the potential's cell as it was.", "The formation energy leaves out zero-point energy, which matters with so much hydrogen, and in our tests those of compounds rich in N–H bonds lay 0.06 to 0.19 eV per atom below their measured enthalpies.", "The cohesive energy is relative to free atoms, and not to free molecules.", "An organic compound can lie far above the hull and still keep, since its bonds change only over high barriers.", "The groups are judged by their atoms' distances, and leave out bonds to metals.", "A label such as C1 counts that element's sites, in the structure's order.", "The formation energy is relative to graphite, H₂ molecules, O₂ molecules, N₂ molecules and Cl₂ molecules.", "Our list of phases has no other structure of this formula, so none was compared.", "In a crystal of molecules, the gap in r²SCAN+rVV10 was typically 35 to 45% narrower than by G₀W₀ in our tests."], "values": {"formation_energy_eV_per_atom": -0.25, "energy_above_hull_meV_per_atom": 116, "cohesive_energy_eV_per_atom": 4.25, "band_gap_eV": 3.22, "gap_is_direct": true, "least_direct_gap_eV": 3.22, "density_g_per_cm3": 1.28, "volume_Å3_per_atom": 8.21, "magnetic_order": "none", "covalent_groups_of_non_metals_per_formula_unit": {"C10H21N2O": 1}, "dimensions_of_bonding": 0, "is_polar": true, "nearest_neighbours_Å": {"H–N": 1.02, "C–H": 1.08, "C–O": 1.26, "C–N": 1.33, "H–Cl": 2.03}, "neighbours": {"C1 and C2": "2 H at 1.09 to 1.10 Å (108 to 110° apart), 1 N at 1.45 to 1.49 Å and 1 C at 1.52 Å (N–C–C 111 to 112°)", "C3": "1 N at 1.33 Å and 2 C at 1.39 and 1.49 Å", "C4 and C8": "3 H at 1.09 Å and 1 N at 1.48 to 1.49 Å", "C5": "2 H at 1.09 and 1.10 Å (108° apart) and 2 C at 1.52 Å (C–C–C 109°)", "C6 and C9": "3 H at 1.09 to 1.10 Å and 1 C at 1.49 to 1.51 Å", "C7": "1 H at 1.08 Å and 2 C at 1.39 and 1.42 Å (C–C–C 124°)", "C10": "1 O at 1.26 Å and 2 C at 1.42 and 1.51 Å", "H1, H2, H3, H4, H5, H6, H7, H8, H9, H10, H12, H13, H14, H15, H16, H18, H19, H20 and H21": "1 C at 1.08 to 1.10 Å", "H11": "1 N at 1.05 Å, facing 1 Cl at 2.03 Å (N–H···Cl 158°)", "H17": "1 N at 1.02 Å, facing 1 O at 1.85 Å (N–H···O 135°)", "O": "1 C at 1.26 Å", "N1": "1 H at 1.05 Å and 3 C (1 at 1.48 and 2 at 1.49 Å)", "N2": "1 H at 1.02 Å and 2 C at 1.33 and 1.45 Å (C–N–C 124°)", "Cl": "1 H at 2.03 Å"}, "lowest_mixture_of_other_formulas": [{"formula": "CH4", "space_group": "I-43m", "share_of_atoms": 0.429, "formation_energy_eV_per_atom": -0.258, "structure_is_from": "the Materials Project"}, {"formula": "NH3·H2O", "space_group": "Pbca", "share_of_atoms": 0.2, "formation_energy_eV_per_atom": -0.675}, {"formula": "C", "share_of_atoms": 0.2}, {"formula": "NH4Cl", "space_group": "P-43m", "share_of_atoms": 0.171, "formation_energy_eV_per_atom": -0.706, "structure_is_from": "the Materials Project"}], "energy_above_that_mixture_meV_per_atom": 116}, "structure": {"cell": {"a": 5.26, "b": 11.459, "c": 9.775, "beta": 102.81}, "sites": [["C", "2a", 0.0206, 0, 0.2876], ["C", "2a", 0.0498, 0.9105, 0.0618], ["C", "2a", 0.072, 0.5962, 0.5034], ["C", "2a", 0.0906, 0.8066, 0.8492], ["C", "2a", 0.1314, 0.4697, 0.8589], ["C", "2a", 0.1603, 0.0367, 0.5838], ["C", "2a", 0.2178, 0.6737, 0.442], ["C", "2a", 0.2486, 0.4544, 0.1666], ["C", "2a", 0.4157, 0.3134, 0.562], ["C", "2a", 0.4392, 0.7344, 0.5181], ["H", "2a", 0.0242, 0.2652, 0.2446], ["H", "2a", 0.0768, 0.9198, 0.3474], ["H", "2a", 0.1293, 0.9422, 0.5842], ["H", "2a", 0.1463, 0.8352, 0.1197], ["H", "2a", 0.118, 0.526, 0.177], ["H", "2a", 0.1956, 0.9719, 0.0407], ["H", "2a", 0.2006, 0.0467, 0.2817], ["H", "2a", 0.1562, 0.6872, 0.3299], ["H", "2a", 0.2083, 0.7434, 0.9189], ["H", "2a", 0.2017, 0.0696, 0.691], ["H", "2a", 0.215, 0.2975, 0.0519], ["H", "2a", 0.2177, 0.8733, 0.8214], ["H", "2a", 0.2134, 0.5491, 0.9131], ["H", "2a", 0.2065, 0.2985, 0.5257], ["H", "2a", 0.2934, 0.4114, 0.8528], ["H", "2a", 0.3323, 0.0512, 0.5405], ["H", "2a", 0.292, 0.6179, 0.6954], ["H", "2a", 0.3323, 0.4143, 0.2674], ["H", "2a", 0.4015, 0.4872, 0.118], ["H", "2a", 0.4691, 0.2988, 0.6751], ["H", "2a", 0.5475, 0.9047, 0.4599], ["O", "2a", 0.4785, 0.2254, 0.3512], ["N", "2a", 0.0932, 0.3636, 0.0765], ["N", "2a", 0.135, 0.5722, 0.6403], ["Cl", "2a", 0.3319, 0.1672, 0.9392]], "relaxed_in": "r²SCAN+rVV10", "before_relaxation": {"source": "a measured one from the Crystallography Open Database", "space_group": "P2_1", "cell": {"a": 5.445, "b": 11.438, "c": 10.071, "beta": 104.63}, "sites": [["C", "2a", 0.0101, 0, 0.2934], ["C", "2a", 0.0407, 0.9157, 0.0726], ["C", "2a", 0.0792, 0.5938, 0.5007], ["C", "2a", 0.0855, 0.8064, 0.8705], ["C", "2a", 0.137, 0.469, 0.8489], ["C", "2a", 0.1482, 0.0313, 0.587], ["C", "2a", 0.2221, 0.6689, 0.4429], ["C", "2a", 0.2569, 0.4498, 0.1542], ["C", "2a", 0.42, 0.3081, 0.5583], ["C", "2a", 0.4387, 0.7286, 0.5188], ["H", "2a", 0.0065, 0.2735, 0.2179], ["H", "2a", 0.0634, 0.9275, 0.3466], ["H", "2a", 0.1138, 0.9472, 0.5862], ["H", "2a", 0.1462, 0.8551, 0.1304], ["H", "2a", 0.1484, 0.5134, 0.1715], ["H", "2a", 0.1559, 0.9773, 0.0545], ["H", "2a", 0.1649, 0.0436, 0.2891], ["H", "2a", 0.1715, 0.681, 0.3464], ["H", "2a", 0.1775, 0.744, 0.9291], ["H", "2a", 0.1826, 0.0607, 0.6814], ["H", "2a", 0.205, 0.3011, 0.045], ["H", "2a", 0.2062, 0.8654, 0.8556], ["H", "2a", 0.2179, 0.54, 0.8969], ["H", "2a", 0.2438, 0.3172, 0.5049], ["H", "2a", 0.2724, 0.4124, 0.8447], ["H", "2a", 0.2962, 0.0455, 0.5505], ["H", "2a", 0.306, 0.5951, 0.686], ["H", "2a", 0.3416, 0.4125, 0.2413], ["H", "2a", 0.3847, 0.4814, 0.1108], ["H", "2a", 0.4228, 0.2734, 0.6477], ["H", "2a", 0.4974, 0.8849, 0.428], ["O", "2a", 0.4801, 0.2209, 0.3539], ["N", "2a", 0.0983, 0.3617, 0.0614], ["N", "2a", 0.1413, 0.5708, 0.6375], ["Cl", "2a", 0.3276, 0.1617, 0.9381]]}}, "measured": ["Measured at 120 K: a = 5.445 Å, b = 11.438 Å, c = 10.071 Å and β = 104.63° (Inorganic Chemistry, 2012; COD 4329384). The relaxed volume is 5.3% smaller. In the measured cell, the relaxed fractional coordinates put every atom but H within 0.23 Å of its measured place, and every H within 0.42 Å. A measured place of H is often rough, above all where it was found with X-rays, which hardly see H and put it too near the atom that it is bonded to."], "notes_on_the_results": {"notes": ["DFT reaches this structure both by itself and after a learned potential has taken the relaxation's first steps. No distortion of lower symmetry was looked for, except any that an order of spins or orbitals brings, so the crystal may be unstable against one.", "Its volume ends 5% smaller than in the measured structure from which it began. The calculation leaves out thermal and zero-point expansion.", "The strongest bonds, judged by their lengths, form separate C₁₀H₂₁ON₂ groups and single Cl atoms, and the shortest contact between those is H–Cl at 2.03 Å. Between atoms other than H it is N–Cl at 3.03 Å.", "No moments survive from a start with parallel spins.", "The band gap is direct, at the zone-boundary point k = (0.5, 0, −0.5). The conduction bands are as low at the zone-boundary point k = (0.5, 0, 0), to within 0.01 eV. Here k is in the reciprocal axes of the conventional cell."]}, "run_times": {"relaxation_and_ground_state": ["The learned potential PET-MAD, first guess at the structure, which DFT may not use (70 atoms): 53 s on 4 vCPUs (AMD EPYC).", "r²SCAN+rVV10 single point, 2 runs (70 atoms, 20 k-points, spin-polarised): 18 to 19 s each on 16 vCPUs (AMD EPYC).", "r²SCAN+rVV10 relaxation, 4 runs (70 atoms): from 12 s (20 k-points, 2 steps) to 40 s (20 k-points, 14 steps) on 16 vCPUs (AMD EPYC), summing to 1.7 min.", "r²SCAN+rVV10 single point with band energies, 2 runs (70 atoms, 20 k-points): 14 s (bands at 10 k-points) and 28 s (bands at 57 k-points) on 16 vCPUs (AMD EPYC).", "Together these used 52 vCPU-minutes."]}}